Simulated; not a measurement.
{"formula": "PtCu2", "space_group": "I4_1/amd", "property": "optical response and colour of a metal", "method": {"name": "r²SCAN", "program": "dft", "known_error": "In our tests on 21 metals, its reflectance near 633 nm missed the measured one by 4 percentage points in the median, but by 19 to 28 in copper, TiN and AuAl₂, and in an earlier test by 38 in VN."}, "notes": ["The spectrum is that of independent particles, without local fields or spin–orbit coupling. The free electrons' damping isn't calculated, but taken as 0.1 eV. The transitions between bands are smeared by 0.1 eV, and their lifetimes, which would smooth peaks and dips, are left out.", "A reflectance is a flat surface's at normal incidence, and the colour is that of its mirror reflection in daylight. They and ε are means over polarisations. The film is free-standing and has that mean ε, and the sunlight is AM1.5G. The sphere is far smaller than the wavelength, and a value for a range is a mean over photon energy.", "r²SCAN puts the filled d bands of Cu too high, so any transitions from them begin too low, in a true metal by some tenths of an eV.", "The lowest plasmon is taken as the first energy at which ε₁ rises through zero with an ε₂ under 2, or under 5 if that zero is sharp."], "values": {"unscreened_plasma_energy_of_free_electrons_eV": 5.01, "least_unscreened_plasma_energy_over_polarisations_eV": 4.13, "polarisation_of_plasmon_and_onset": "across c", "lowest_plasmon_eV": null, "interband_onset_eV": null, "reflectance_percent": {"450 nm": 58, "550 nm": 65, "633 nm": 68, "650 nm": 68}, "permittivity_at_633_nm": {"ε1": -12, "ε2": 20}, "interband_ε2": {"0.5 eV": 54, "0.75 eV": 59, "1 eV": 58, "1.25 eV": 39, "1.5 eV": 31, "2 eV": 19, "3 eV": 11, "5 eV": 5.1}, "plasmonic_quality_−ε1/ε2_at_633_nm": 0.61, "colour_CIELAB": {"L*": 84, "a*": 0, "b*": 5, "C*": 5}, "sunlight_absorbed_by_an_opaque_piece_percent": 31, "daylight_through_a_10_nm_film_percent": 23, "width_of_hyperbolic_range_eV": 0.0, "absorption_of_a_small_sphere_in_water_um2_per_um3": {"400 to 700 nm": 17, "700 to 1350 nm": 3.5}, "mean_interband_ε2_from_800_to_2500_nm": 48}, "structure": {"origin_choice": 2, "cell": {"a": 3.703, "c": 22.484}, "sites": [["Pt", "8e", 0, 0.25, 0.2944], ["Cu", "8e", 0, 0.25, 0.1246], ["Cu", "8e", 0, 0.25, 0.793]], "relaxed_in": "r²SCAN", "starting_structure": "a calculated one from the Alexandria database"}, "ground_state": {"method": "r²SCAN", "program": "dft", "energy_above_hull_meV_per_atom": 8, "magnetic_order": "none"}, "notes_on_the_results": {"notes": ["The free electrons' plasma energy is 5.01 eV (5.4 across c and 4.1 along c). The plasmon is given for light polarised across c, where the crystal conducts best. That polarisation's ε₁ first rises through zero at 5.44 eV, but with an ε₂ of 4.9 that is too damped to count as a plasmon. With such a loss a zero counts only if its width is under a fifth of its energy, and this one's width is 4.28 eV. That polarisation has no plasmon up to 24 eV.", "For light polarised across c, the ε₂ of the transitions between bands is already over 1 at 0.3 eV, the lowest energy that is looked at, so no onset is given.", "The absorption of a small sphere of it in water has no strong, clear peak between 0.5 and 5 eV, but rises to 80 μm² per μm³ by 5 eV. The sphere's plasmon needs ε₁ near −3.5 and a small ε₂.", "From 5.47 eV to 5.99 eV, ε₁ is negative for one polarisation and positive for another, and that is the widest of several such stretches. But to count as hyperbolic it has to be larger in size than ε₂ in both, and no such range is 0.05 eV wide. Within that stretch it comes nearest at 5.56 eV, where ε is 0.18 + 5.1i across c and −0.37 + 5.8i along c."]}, "run_times": {"this_property": ["r²SCAN single point with independent-particle optics (12 atoms, 400 k-points, 100-point k-mesh for the optics, 182 bands, k·p interpolation between the k-points): 98 s on 4 vCPUs (AMD EPYC)."]}}